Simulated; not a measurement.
{"formula": "Pd4Cu2Au5", "space_group": "C2/m", "property": "orbital make-up of the electronic states", "method": {"name": "r²SCAN, with Löwdin's projections of the states", "program": "our DFT code", "known_error": "In our tests on 61 crystals, our DFT code and VASP agreed within 0.05 eV on a centre and 1 point on a share nine times in ten, but another choice of orbitals often changes a share by 10 to 60% of itself, and typically moves a centre by 0.1 eV, or by 0.3 for an early metal's d and 0.7 for a metal's p."}, "notes": ["Our DFT code projects the states on free atoms' orbitals, made orthogonal by Löwdin's method, and our own script averages over energy, so counts and shares are approximate.", "A shell's centre is the mean energy of the middle 80% of its filled states, over all its element's atoms, and its marks are the means around their 10% and 90% points. Its count includes its share of the bonds, so a formally empty shell has one too.", "Energies are from the Fermi level, and states are counted down to −12 eV. A shell may have gaps between its marks, so its centre is a mean and needn't be a level. Weight in a distant band can pull a mark far out, and the centre too.", "Densities of states are of both spins, and are converged to about 5%, except beside narrow peaks and in dips. Those at the Fermi level are averaged over about 0.1 eV, so beside a steep edge they take in its tail.", "The rest of the states lies in shells that aren't named, such as most elements' outer s, or in no orbital, as between the atoms. Most metals' empty p shells aren't projected on, so their neighbours' counts and shares take in part of that weight.", "These states are calculated without spin–orbit coupling, which would split Au 5d."], "values": {"filled_shells": {"Pd 4d": {"electrons_per_atom": 9.4, "centre_eV": -2.26, "lower_mark_eV": -4.7, "upper_mark_eV": -0.7}, "Cu 3d": {"electrons_per_atom": 9.8, "centre_eV": -2.09, "lower_mark_eV": -3.7, "upper_mark_eV": -1.0}, "Au 5d": {"electrons_per_atom": 9.7, "centre_eV": -4.16, "lower_mark_eV": -5.9, "upper_mark_eV": -1.7}}, "states_at_the_fermi_level_per_eV_per_atom": 0.41, "mean_states_per_eV_per_atom_in_ranges_from_the_fermi_level": {"−1.5 to 0 eV": 1.45, "−0.3 to 0 eV": 0.48, "0 to 0.3 eV": 0.33, "0 to 1.5 eV": 0.29}, "shares_at_the_fermi_level_percent": {"Pd 4d": 50, "Au 5d": 12, "Cu 3d": 6, "the rest": 32}, "states_at_the_fermi_level_per_eV_per_atom_of_its_element": {"Pd 4d": 0.56, "Cu 3d": 0.13, "Au 5d": 0.11}}, "structure": {"cell": {"a": 19.094, "b": 2.784, "c": 6.626, "beta": 96.55}, "sites": [["Pd", "4i", 0.2258, 0, 0.8243], ["Pd", "4i", 0.4599, 0, 0.6478], ["Cu", "4i", 0.0852, 0, 0.685], ["Au", "2a", 0, 0, 0], ["Au", "4i", 0.3196, 0, 0.5306], ["Au", "4i", 0.3688, 0, 0.9618]], "relaxed_in": "r²SCAN", "starting_structure": "a calculated one from the Alexandria database"}, "ground_state": {"method": "r²SCAN", "program": "our DFT code", "energy_above_hull_meV_per_atom": 98, "magnetic_order": "none"}, "notes_on_the_results": {"notes": ["Within 1.5 eV of the Fermi level the density of states, per eV and atom and averaged over about 0.1 eV, is highest (2.33) at −0.85 eV. It stays above half of that from −2.73 to −0.58 eV, which reaches beyond those 1.5 eV. Within 1.5 eV of the Fermi level it is lowest (0.25) at +1.40 eV."]}, "run_times": {"this_property": ["Our DFT code, r²SCAN single point with density of states (11 atoms, 1,014 k-points, 5,760-point k-mesh for the density of states): 4.5 min on 16 vCPUs (Intel Xeon)."]}}